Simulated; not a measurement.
{"formula": "TlSrSeCl", "space_group": "R3m", "property": "one free layer's structure and bands, and the energy to peel it off the crystal", "method": {"name": "r²SCAN+rVV10", "program": "dft", "known_error": "In our tests its exfoliation energies lay within the wide scatter of measurements for three crystals and 35% under the one measurement for a fourth, the gaps of 11 monolayers were on average a fifth narrower than tunnelling spectra give on a substrate (which itself narrows them), and the ionisation energies of three dichalcogenides were within 0.15 eV of the usual values on a substrate, so that with the narrow gaps their affinities came out 0.4 to 0.6 eV too large, while wide-gap BN's ionisation energy was 1.5 eV too small."}, "notes": ["A layer's two faces differ, and the crystal's layers all point one way, so the free layer's energy includes that of the field across it, which the crystal lacks.", "Here k is in the reciprocal vectors of the layer's cell.", "The layer is polar, so its ionisation energies and affinities are for its lower face and then its upper one, by the heights in its structure.", "The layer's values leave out spin–orbit coupling, which can narrow a gap by up to about 1 eV, and move its edges, where they have Tl states.", "The layer was relaxed with about 14 Å of vacuum between its images, keeping its symmetry, and wasn't tested for distortions or unstable vibrations. Its cell is converged to about 0.3% by its stress, with any steps made between relaxations in fixed cells.", "The space group and the ground state are the bulk crystal's, as are the sizes of the errors in the later notes, though their warnings about the method hold for the layer too.", "The remaining notes are on the crystal's structure and ground state.", "Without spin–orbit coupling, the gap in r²SCAN+rVV10 of a halide of Tl or Pb is typically about 10% too narrow.", "With spin–orbit coupling a gap in r²SCAN+rVV10 is usually too narrow, so it needn't be nearer the real one than the gap without."], "caution": "Some of these results are doubtful; see the notes after them.", "values": {"exfoliation_energy_meV_per_Å2": 17.0, "exfoliation_energy_meV_per_atom": 70, "exfoliation_energy_from_a_better_stacking_meV_per_Å2": 17.3, "layer_band_gap_eV": 3.09, "layer_gap_is_direct": null, "layer_least_direct_gap_eV": 3.15, "layer_least_direct_gap_at": "Γ", "layer_ionisation_energy_eV": [6.52, 5.12], "layer_electron_affinity_eV": [3.43, 2.03], "layer_step_in_vacuum_level_eV": 1.4, "layer_magnetic_order": "none", "layer_thickness_between_outermost_nuclei_Å": 4.98, "layer_strain_when_freed_percent": -0.3, "layer_spacing_in_the_crystal_Å": 7.78, "shortest_contact_between_layers_Å": 3.71}, "structure": {"free_layer": {"layer_group_in_its_standard_setting": "p3m1", "cell": {"a": 4.347, "b": 4.347, "gamma": 120.0}, "columns": ["element", "x", "y", "height_Å"], "atoms": [["Tl", 0.0, 0.0, 2.489], ["Sr", 0.3333, 0.6667, -1.064], ["Se", 0.6667, 0.3333, 0.758], ["Cl", 0.0, 0.0, -2.489]], "relaxed_in": "r²SCAN+rVV10"}, "bulk_crystal": {"cell": {"a": 4.361, "c": 23.339}, "sites": [["Tl", "3a", 0, 0, 0], ["Sr", "3a", 0, 0, 0.1821], ["Se", "3a", 0, 0, 0.5895], ["Cl", "3a", 0, 0, 0.7833]], "relaxed_in": "r²SCAN+rVV10", "starting_structure": "a calculated one from the Alexandria database"}}, "ground_state": {"method": "r²SCAN+rVV10", "program": "dft", "energy_above_hull_meV_per_atom": 47, "magnetic_order": "none"}, "notes_on_the_results": {"notes": ["By an estimate from runs of rigid layers, the crystal would gain 0.3 meV/Å² by sliding its layers to another stacking.", "The layer's gap comes out indirect, with its valence top at a point near k = (0.09, 0.07) and its conduction bottom at Γ, but by under 0.1 eV, too little for the method to settle.", "The layer's gap in HSE06 isn't given, since that is set up only for a layer with a gap of its own whose two faces' vacuum levels differ by under 0.5 eV.", "In the DFT code's r²SCAN+rVV10, with no dipole correction, the layer's gap is 2.95 eV with spin–orbit coupling and 3.14 eV without. Without the dipole correction, the field of the layer's images can move both these results, so neither can be set against the 3.09 eV that it has with that correction.", "The gap with spin–orbit coupling isn't given as a value, since its run lacks a dipole correction.", "The shortest contact between the crystal's layers is Tl–Cl, which may be partly a chemical bond, unlike those in the van der Waals crystals of our tests."]}, "run_times": {"this_property": ["r²SCAN+rVV10 single point, 8 runs (4 atoms): from 5 s (36 k-points, cell with vacuum) to 9 s (144 k-points) on 4 vCPUs, summing to 48 s.", "r²SCAN+rVV10 relaxation in a fixed cell, 3 runs (4 atoms, 36 k-points, cell with vacuum, 5 steps): 8 to 13 s each on 4 vCPUs, summing to 30 s.", "r²SCAN+rVV10 single point with band energies, 12 runs (4 atoms, 36 k-points, cell with vacuum): from 5 s (bands at 12 k-points) to 20 s (bands at 51 k-points) on 4 vCPUs, summing to 1.8 min.", "r²SCAN+rVV10+SOC single point with band energies (4 atoms, 25 k-points, bands at 10 k-points, cell with vacuum): 10 s on 4 vCPUs (AMD EPYC).", "r²SCAN+rVV10+SOC single point with band energies (4 atoms, 25 k-points, with a search for the band edges over many further k-points, cell with vacuum): 9 s on 16 vCPUs (Intel Xeon).", "Together these used 15 vCPU-minutes."]}}